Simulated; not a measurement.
{"formula": "ZnInGaO4", "space_group": "R3m", "property": "point defect", "of": {"defect": "Br on O's site", "site": ["O", "3a", 0, 0, 0.3553]}, "method": {"name": "DD-RSH-CAM supercell at one k-point, with the atoms relaxed from where r²SCAN left them after a search in PBEsol, and corrected for its size, with r²SCAN's changes of energy in a larger supercell of 175 atoms", "program": "VASP 6.6.1, with our DFT code for the band gap and the permittivities, and pydefect 0.10.1 for the correction", "known_error": "This sort of defect wasn't checked systematically, but donors' levels deeper than 0.1 eV were 0.4 eV from measured ones on average, and anion vacancies' 0.2 eV; those tests had no larger supercell and no relaxation in the hybrid. This method failed a later check on impurities of many sorts, though it would have passed without the cases in Ge. It missed 6 of 24 measured levels, and we allowed at most a fifth. With each missed one put at a band edge, it was off by 19% of the gap on average, and a guess of mid-gap by 28%. That leaves out 82 more, which it hadn't settled or hadn't been run for. Of the 17 in hosts other than Ge it missed 3, and was off by 14%, against that guess's 25%."}, "notes": ["Only the nearest neighbours are listed, so longer bonds may be left out. An element's sites are numbered in the order in which the structure lists them.", "The remaining notes are on the crystal's structure and ground state.", "The gap of an oxide of Zn, Cd, In or tetravalent Sn in r²SCAN is often half the real one."], "caution": "Some of these results are doubtful; see the notes after them.", "structure": {"cell": {"a": 3.311, "c": 25.764}, "sites": [["Zn", "3a", 0, 0, 0], ["In", "3a", 0, 0, 0.2157], ["Ga", "3a", 0, 0, 0.4316], ["O", "3a", 0, 0, 0.0977], ["O", "3a", 0, 0, 0.3553], ["O", "3a", 0, 0, 0.5074], ["O", "3a", 0, 0, 0.9235]], "relaxed_in": "r²SCAN", "starting_structure": "a calculated one from the Materials Project"}, "values": {"host_band_gap_eV": 4.47, "stable_charges": [1, 0], "further_charges_may_be_stable": true, "transition_levels": [{"charges": "+1/0", "above_valence_band_eV": 4.44, "below_conduction_band_eV": 0.03, "kind": "shallow donor"}]}, "ground_state": {"method": "r²SCAN", "program": "our DFT code", "energy_above_hull_meV_per_atom": 22, "magnetic_order": "none"}, "notes_on_the_results": {"notes": ["Charges from +1 to −1 were calculated, in a supercell of 63 atoms whose images lie 9.9 Å apart. There, at one mean-value k-point, away from Γ, VASP relaxed 30 defect structures with PBEsol, and then, with r²SCAN, the best at each charge that the defect held. A relaxation stops, often at its first step in the second functional, once it is predicted to gain under 4 meV more in the first or 8 meV in the second, and that gain is counted. One that runs out of steps may have up to 50 meV left. The size correction (after Kumagai and Oba) uses a static permittivity of 9.4 to 13.0 by axis. Each of three sites of O had its own search through the charges. The numbers here are for the site O2, on which the defect costs least in r²SCAN, to within 0.05 eV, at a charge of +1. Of the four sites that O has, only three were calculated.", "VASP then relaxed the perfect cell and two of the defect's structures in DD-RSH-CAM, on the same lattice. The perfect cell's atoms moved by up to 0.02 Å, which gained 0.05 eV, and the defect's structures were given the same moves beforehand. The valence-band top is the perfect cell's highest level, moved by r²SCAN's step from its k-point to the true top. The gap of 4.47 eV is DD-RSH-CAM's by our DFT code on r²SCAN's structure, plus the 0.05 eV by which relaxing widened it at the cell's k-point. DD-RSH-CAM's share of exact exchange falls from 100% at short range to 24% at long range, which is the inverse of the crystal's electronic permittivity, and is half way between at 0.3 Å.", "With r²SCAN, VASP also relaxed the states that are stable or nearly so in a larger supercell, of 175 atoms whose images lie 12.8 Å apart, and corrected them likewise. That changed their energies by −0.22 eV at +1. DD-RSH-CAM wasn't run in that cell, and its energies at those charges are given the same changes.", "As the Fermi level rises through the gap, the defect's charge goes from +1 to 0. (+1/0) is shallow: no deeper state of its electron was found, and a hydrogen-like model with a calculated band mass of 0.23 free-electron masses binds it by roughly 0.029 eV. No negative state was found to be stable in the gap.", "Counting from the valence-band top, the study from r²SCAN's energies, in HSE06's gap of 3.0 eV, has (+1/0) shallow, about 0.029 eV from the conduction-band bottom by a hydrogen-like model.", "At a charge of +1, it has 3 Zn at 2.40 Å and 1 Ga at 2.54 Å, where O had 1 Ga at 1.96 Å and 3 Zn at 2.00 Å, and lies 0.3 Å off the site.", "In DD-RSH-CAM some of the charge is in a band at a charge of 0, so that state is left out.", "The defect's own relaxation in DD-RSH-CAM gained 0.03 eV at +1.", "At a charge of −1 the extra electrons spread widely from each of the search's usual starting structures that settled in PBEsol, whose conduction band lies too low. So four distorted starting structures were relaxed again at a k-point where that band lies 1.12 eV higher. None gave a settled structure with those electrons localised in the gap. A DX centre isn't ruled out.", "The levels on the other sites are only for information, and are from r²SCAN's energies in the first supercell, counted from HSE06's valence-band top. On O4 it costs 0.64 eV more in mid-gap, and has (+1/0) shallow, about 0.029 eV from the conduction-band bottom by a hydrogen-like model. On O1 it costs 3.07 eV more in mid-gap, and has (+1/0) shallow, about 0.029 eV from the conduction-band bottom by a hydrogen-like model.", "These further numbers aren't settled. A state at a charge of 0 isn't counted, since some of the charge is in a band. If it is counted, then by DD-RSH-CAM's own states, at +1 and 0, (+1/0) lies 0.53 eV inside the conduction band. The energy of so spread an electron depends on the cell. At its one k-point, the perfect crystal's lowest empty level lies 0.99 eV above the conduction-band bottom, and the electron gains up to 0.48 eV by exchange with itself.", "A shallow level's depth isn't the hybrid's own, since the model takes its mass and permittivity from the study in r²SCAN. In our tests on nine oxides of Zn, Cd or main-group metals, DD-RSH-CAM's gap was always wider than the measured one, by 0.7 eV on average. So this gap may be too wide, and levels may lie nearer one edge or both than is given.", "The functionals r²SCAN, HSE06 and DD-RSH-CAM agree that this defect can turn positive (a donor level), and that it is stable at a charge of +1 and 0. A level counts here however deep it is, and needn't dope the crystal. Further charges may be stable in each. The one level that can be compared is (+1/0): r²SCAN, HSE06 and DD-RSH-CAM make it shallow by the same hydrogen-like model, and differ by under 1% of the gap. These results aren't independent: each hybrid starts from r²SCAN's structures and spins and tries no other charge, and r²SCAN takes HSE06's band edges."]}, "run_times": {"this_property": ["Our DFT code, r²SCAN DFPT permittivity and Born charges with their ground state (7 atoms, 256 k-points, further k-points of its own for the field's response): 12 s on 16 vCPUs (AMD EPYC).", "Our DFT code, RPA@r²SCAN dielectric matrix at one q-point with its ground state (7 atoms, 16 k-points, 732 empty bands, 150 eV screening cutoff): 9 s on 4 vCPUs (AMD EPYC).", "Our DFT code, DD-RSH-CAM single point (7 atoms, 121 k-points): 15 s on 16 vCPUs (AMD EPYC).", "Our DFT code, DD-RSH-CAM's screened stand-in single point with band energies (7 atoms, 121 k-points, bands at 3 k-points): 36 s on 16 vCPUs (AMD EPYC).", "Our DFT code, r²SCAN single point (7 atoms, 121 k-points): 4 s on 4 vCPUs (AMD EPYC).", "Our DFT code, HSE06 single point with band energies (7 atoms, 121 k-points, bands at 3 k-points): 31 s on 16 vCPUs (AMD EPYC).", "Our DFT code, r²SCAN single point with band energies (7 atoms, 432 k-points, bands at 4 k-points): 5 s on 4 vCPUs (AMD EPYC).", "Our DFT code, r²SCAN DFPT Γ-point phonons, permittivity and Born charges with their ground state (7 atoms, 256 k-points, further k-points of its own for the field's response): 15 s on 16 vCPUs (AMD EPYC).", "pydefect, finite-size charge corrections, 29 runs: 2 to 3 s each on 4 vCPUs (AMD EPYC), summing to 71 s.", "Its runs, timed or not, include those on the perfect crystal, and the semilocal search for the defect's structures."]}}